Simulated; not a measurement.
{"formula": "HfCuGe2", "space_group": "P4/nmm", "property": "relaxed structure and formation energy", "method": {"name": "r²SCAN", "program": "dft", "known_error": "On alloys and other crystals with few anions or none in our tests, it missed measured formation enthalpies by 0.05 eV per atom and volumes by 1.5% on average."}, "notes": ["A learned potential took the relaxation's first steps, and DFT finished it. No distortion of lower symmetry was looked for, except any that an order of spins or orbitals brings, so the crystal may be unstable against one.", "The values with spin–orbit coupling rest on a further run, with no atom moved. All the others leave it out.", "The hull is built from a list of measured and predicted phases of these elements, in the same method. Most of those were relaxed by a learned potential and then loosely by DFT, which in a few left the potential's cell as it was.", "In our tests the cohesive energies of 22 transition metals missed by 0.4 eV per atom on average, and a compound carries its elements' errors in proportion.", "The states at the Fermi level are averaged over about 0.1 eV.", "A label such as Ge1 counts that element's sites, in the structure's order.", "The formation energy is relative to hcp Hf, fcc Cu and diamond Ge.", "Our list of phases has no other structure of this formula, so none was compared."], "values": {"formation_energy_eV_per_atom": -0.415, "energy_above_hull_meV_per_atom": 0, "cohesive_energy_eV_per_atom": 4.92, "band_gap_eV": 0.0, "states_at_fermi_level_per_eV_per_atom": 0.36, "unenhanced_sommerfeld_coefficient_mJ_per_K2_per_mol_of_atoms": 0.85, "density_g_per_cm3": 9.97, "volume_Å3_per_atom": 16.13, "magnetic_order": "none", "formation_energy_with_spin_orbit_eV_per_atom": -0.413, "band_gap_with_spin_orbit_eV": 0.0, "states_at_fermi_level_with_spin_orbit_per_eV_per_atom": 0.36, "dimensions_of_bonding": 3, "is_polar": false, "nearest_neighbours_Å": {"Cu–Ge": 2.46, "Ge–Ge": 2.66, "Hf–Ge": 2.78}, "neighbours": {"Hf": "8 Ge (4 at 2.78 and 4 at 2.87 Å) and 4 Cu at 3.04 Å [distorted cuboctahedron]", "Cu": "4 Ge at 2.46 Å, 4 Cu at 2.66 Å and 4 Hf at 3.04 Å [cuboctahedron]", "Ge1": "4 Ge at 2.66 Å and 4 Hf at 2.87 Å", "Ge2": "4 Cu at 2.46 Å and 4 Hf at 2.78 Å"}, "shortest_distances_of_other_pairs_Å": {"Hf–Hf": 3.77}, "lowest_mixture_of_other_formulas": [{"formula": "HfCuGe", "space_group": "I4/mmm", "share_of_atoms": 0.75, "formation_energy_eV_per_atom": -0.549, "structure_is_from": "the Materials Project"}, {"formula": "Ge", "share_of_atoms": 0.25}], "energy_above_that_mixture_meV_per_atom": -3}, "structure": {"origin_choice": 2, "cell": {"a": 3.766, "c": 9.101}, "sites": [["Hf", "2c", 0.25, 0.25, 0.2627], ["Cu", "2a", 0.75, 0.25, 0], ["Ge", "2b", 0.75, 0.25, 0.5], ["Ge", "2c", 0.25, 0.25, 0.8256]], "relaxed_in": "r²SCAN", "before_relaxation": {"source": "a calculated one from the Materials Project", "space_group": "P4/nmm", "origin_choice": 2, "cell": {"a": 3.765, "c": 9.075}, "sites": [["Hf", "2c", 0.25, 0.25, 0.2632], ["Cu", "2a", 0.75, 0.25, 0], ["Ge", "2b", 0.75, 0.25, 0.5], ["Ge", "2c", 0.25, 0.25, 0.826]]}}, "measured": ["The measured superconducting critical temperature is 0.6 K (Schoop et al., Europhysics Letters (EPL), 2013)."], "notes_on_the_results": {"notes": ["The relaxed crystal is itself among the listed phases, one from the Materials Project, and the Materials Project or the COD lists a sample in its space group.", "No lower state came from starting with parallel spins."]}, "run_times": {"relaxation_and_ground_state": ["r²SCAN single point, 5 runs (8 atoms): from 14 s (72 k-points, spin-polarised) to 49 s (256 k-points, spin-polarised, light settings) on 4 vCPUs, summing to 2.5 min.", "r²SCAN relaxation (8 atoms, 294 k-points, 5 steps): 71 s on 4 vCPUs (Intel Xeon).", "r²SCAN single point with band energies (8 atoms, 384 k-points, bands at 164 k-points): 48 s on 4 vCPUs (AMD EPYC).", "r²SCAN single point with density of states (8 atoms, 128 k-points, 1,024-point k-mesh for the density of states): 30 s on 4 vCPUs (AMD EPYC).", "r²SCAN+SOC single point with density of states (8 atoms, 128 k-points, 1,024-point k-mesh for the density of states): 1.9 min on 16 vCPUs (AMD EPYC).", "Together these used 50 vCPU-minutes."]}}